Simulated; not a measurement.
{"formula": "ScPd2Sn", "space_group": "Fm-3m", "property": "phonon-limited electrical resistivity", "method": {"name": "Harmonic phonons and their coupling to the electrons by linear response in PBEsol, with spin–orbit coupling, and then the Boltzmann equation, whose result our own script scales to the converged plasma energy", "program": "dft", "known_error": "In our tests on 16 heavy metals it gave 0.6 to 1.3 times the measured resistivities, and typically 0.85 times."}, "notes": ["The mesh of phonons stands for a supercell 14 Å wide. The electrons' smearing of 0.4 eV, with which the phonons were calculated, can hide a weak charge-density wave. For the sums over the Fermi surface, the phonons and their coupling were interpolated onto a much denser mesh.", "The wire is a square one along an edge of the cubic cell, whose walls scatter every electron diffusely. Wires in other directions may differ: in our two tests on cubic metals, they gave up to 7% more in NiAl, and about twice as much in ReO₃.", "In our tests on 19 superconductors, which were without spin–orbit coupling, λ in PBEsol missed the value inferred from experiment by a factor of 1.4 on average.", "It's in PBEsol since we don't run r²SCAN's linear response with spin–orbit coupling."], "caution": "Some of these results are doubtful; see the notes after them.", "values": {"resistivity_300K_microohm_cm": 54, "resistivity_rise_300K_percent_per_K": 0.34, "resistivity_77K_microohm_cm": 12, "resistivity_of_8nm_wire_along_best_of_three_axes_300K_microohm_cm": 70, "current_weighted_mean_free_path_300K_nm": 3.1, "drude_lifetime_300K_fs": 4.8, "electronic_thermal_conductivity_by_wiedemann_franz_300K_W_per_m_K": 14, "plasma_energy_eV": 4.3, "root_mean_square_fermi_speed_1e6_m_per_s": 0.53, "states_of_both_spins_at_fermi_level_per_eV_per_atom": 0.44, "electron_phonon_coupling_lambda": 0.75, "transport_electron_phonon_coupling": 0.95, "phonon_energy_below_which_half_of_the_transport_coupling_lies_meV": 6.6, "phonon_energy_below_which_half_of_the_resistivity_at_77K_lies_meV": 6.4}, "measured": ["The measured resistivity is 86.38 μΩ cm, at 300 K, by the van der Pauw method, on a slice of an ingot (Johnson, thesis, 1984).", "A measured resistivity includes scattering by defects, and in a magnet by spins.", "Measured: electron–phonon coupling constant 0.52 (polycrystal, by McMillan's formula, inverted McMillan formula from Tc and the Debye temperature)."], "structure": {"cell": {"a": 6.539}, "sites": [["Sc", "4a", 0, 0, 0], ["Pd", "8c", 0.25, 0.25, 0.25], ["Sn", "4b", 0.5, 0.5, 0.5]], "relaxed_in": "r²SCAN", "starting_structure": "a measured one from the Crystallography Open Database"}, "ground_state": {"method": "r²SCAN", "program": "dft", "energy_above_hull_meV_per_atom": 0, "magnetic_order": "none"}, "notes_on_the_results": {"notes": ["The values aren't for the structure given, but for the one to which it relaxes again in PBEsol without spin–orbit coupling, where its volume is 2.1% smaller.", "In μΩ cm, the resistivity is 1207 times the transport coupling, λ_tr, over the square of the plasma energy in eV, times 0.99 for how fully 300 K excites the phonons, and times 0.90 for the rest: the current favours the states that scatter least, and the bands change within kT of the Fermi level. The rise with temperature and the value at 77 K are by Ziman's formula, which at 77 K lay 10 to 80% above the full Boltzmann equation in our tests.", "The mean free path isn't scaled to the converged plasma energy, and its convergence with the mesh for the Fermi surface wasn't checked. With an eighth of the points on the mesh for the Fermi surface, the resistivity comes out within 1%, and the wire's differs by under 1%. The full mesh's density of states is within 3% of the converged one. The phonons' own mesh wasn't refined. The phonons were calculated directly at none of the wavevectors that would double the primitive cell, so an instability there could be missed."]}, "run_times": {"this_property": ["PBEsol single point (4 atoms, 5×5×5 k-mesh): 4 s on 4 vCPUs (Intel Xeon).", "PBEsol relaxation, 2 runs (4 atoms, 4 steps): 13 s (8×8×8 k-mesh) and 28 s (15×15×15 k-mesh) on 4 vCPUs (Intel Xeon).", "PBEsol+SOC DFPT electron–phonon coupling with its ground state, Boltzmann resistivity and Eliashberg equations (4 atoms, 9×9×9 k-mesh, 3×3×3 q-mesh, 22×22×22 fine k- and q-mesh): 18 min on 60 vCPUs (Intel Xeon).", "Together these used 18 vCPU-hours."]}}